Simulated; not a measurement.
{"formula": "CsCoRhS3", "space_group": "P2_1/m", "property": "magnetic ground state among collinear orders", "method": {"name": "r²SCAN", "program": "dft", "known_error": "On insulators without a U in our tests, it told rightly whether a magnet has a net moment or is an antiferromagnet in 124 of 135, missed measured ordered moments by 0.4 μB on average, and gave an order to 9 of 22 that really have none. Its competing phases and elements may have used any of our builds. Put on one zero, their energies agreed within 0.13 meV per atom in nine of ten, but about one magnetic run in fifty ended in another state."}, "notes": ["The moments are spins alone, and a site's is that within a sphere whose radius is about 0.4 of its atom's shortest bond.", "A label such as S2 counts that element's sites, in the structure's order.", "r²SCAN's large moments can open a gap in a chalcogenide or pnictide of Fe, Co or Ni that is really a metal, as FeSe is, though a real gap may also be over twice as wide."], "caution": "Some of these results are doubtful; see the notes after them.", "values": {"magnetic_order": "antiferromagnetic", "kind_of_order_is_decided_in_this_method": true, "net_moment_μB_per_formula_unit": 0.0, "site_moments_μB": {"Co": [2.15, -2.15], "S2": [0.05, -0.05], "S3": [0.1, -0.1]}, "list_of_orders": [{"order": "spins opposed in 1/4 of the Co–Co pairs at 2.50 Å, 1/4 at 8.08 Å and 3/4 at 8.48 Å", "energy_meV_per_magnetic_atom": -31}, {"order": "the ground state's order (spins opposed in half of the Co–Co pairs at 2.50 Å, half at 8.08 Å and half at 8.48 Å)", "energy_meV_per_magnetic_atom": -19.8}, {"order": "spins opposed in none of the Co–Co pairs at 2.50 Å, none at 8.08 Å and all at 8.48 Å", "energy_meV_per_magnetic_atom": -0.4}, {"order": "parallel spins", "energy_meV_per_magnetic_atom": 0}, {"order": "spins opposed in all of the Co–Co pairs at 2.50 Å, none at 8.08 Å and all at 8.48 Å", "energy_meV_per_magnetic_atom": 97}]}, "structure": {"cell": {"a": 8.637, "b": 3.689, "c": 9.593, "beta": 116.43}, "sites": [["Cs", "2e", 0.0144, 0.25, 0.2545], ["Co", "2e", 0.514, 0.25, 0.5975], ["Rh", "2e", 0.4792, 0.25, 0.1496], ["S", "2e", 0.3582, 0.25, 0.8759], ["S", "2e", 0.6536, 0.25, 0.4357], ["S", "2e", 0.7076, 0.25, 0.8488]], "relaxed_in": "r²SCAN", "starting_structure": "a calculated one from the Alexandria database"}, "ground_state": {"method": "r²SCAN", "program": "dft", "energy_above_hull_meV_per_atom": 18}, "notes_on_the_results": {"notes": ["By their coarse meshes of k-points, the list's energies can be several meV off.", "Spins are opposed in half of the Co–Co pairs at 2.56 Å and in all at 3.69 Å. The spins form alternating (012) layers, 2.8 Å apart.", "This is the lowest state found from 11 collinear starts. The list's distances and energies, per Co, are from rougher runs with fewer k-points, on the structure relaxed from parallel spins. With the two compared states relaxed and with the full k-points, this state lies 60 meV per Co below parallel spins. The order that is lowest in the list ends 2.9 meV per Co above this one. The list leaves out further states, from +3.3 up. In the list, the states at −0.4 and 0 are metals.", "By our own fit to the orders' energies, the couplings compete. So a non-collinear order, which this search leaves out, may be lower on the undistorted crystal, although this order's distortion can make up for that.", "In its magnetic order, a distortion strains the crystal by up to 1.9% and shifts atoms by up to 0.07 Å, which is averaged out in the structure that is given."]}}